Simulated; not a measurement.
{"formula": "Rb2CrCl4", "space_group": "I4/mmm", "property": "magnetocrystalline anisotropy and orbital moments", "method": {"name": "r²SCAN with spin–orbit coupling, by second variation with a local stand-in for r²SCAN's exchange–correlation kernel in the spins' response", "program": "dft", "known_error": "On 20 ferromagnetic metals in our tests, given their measured structures and orders, it had the measured easy direction for 15 and the anisotropy constant within a factor of two for 10, but another order can reverse its sign."}, "notes": ["These values belong to the calculated collinear order, which may well not be the real one, and another order would have others.", "The finest k-mesh has 1,944 points, with 115 empty bands and a smearing of 0.1 eV.", "The remaining notes are on the crystal's structure and ground state.", "r²SCAN+U+rVV10 can choose the wrong magnetic order, or give one to a crystal that really has none."], "caution": "The crystal's structure or ground state is in some doubt; see the notes after the results.", "structure": {"cell": {"a": 5.009, "c": 15.768}, "sites": [["Rb", "4e", 0, 0, 0.36], ["Cr", "2a", 0, 0, 0], ["Cl", "4c", 0, 0.5, 0], ["Cl", "4e", 0, 0, 0.1547]], "relaxed_in": "r²SCAN+U+rVV10 (U = 1 eV on Cr)", "starting_structure": "a calculated one from the Materials Project"}, "values": {"anisotropy_constant_MJ_per_m3": null}, "ground_state": {"method": "r²SCAN+U+rVV10", "program": "dft", "energy_above_hull_meV_per_atom": 11, "magnetic_order": "ferromagnetic", "kind_of_order_is_decided_in_this_method": false}, "notes_on_the_results": {"notes": ["None of the figures below is given as a value, since it is an oxide or a halide that comes out as a metal, which is often false and then spoils the anisotropy.", "Spin–orbit coupling is added to the collinear state by second variation. In r²SCAN the spin moments within atomic spheres are Cr 3.49 μB. This calculation leaves out the U, so its moments and gap differ from the ground state's. The net spin moment gives μ₀M = 0.24 T.", "The spins come out lying in the plane at right angles to c. Along c they cost 0.157 meV per magnetic atom more, so K = −0.127 MJ/m³, to within about 0.003 from the k-points and their smearing.", "Orbital moments within atomic spheres, in second variation, with the spins along c and then along a, and positive where parallel to the atom's spin: Cr −0.014 and −0.022 μB.", "The remaining notes are on the crystal's structure and ground state.", "The crystal lies 11 meV per atom above another structure of this formula, one from the Materials Project in space group Cmce.", "The magnetic order is undecided, since the lowest states are too close to rank with confidence.", "The Cr ions lie on a symmetry axis and, by a rough count from the net moment, may have their d level partly filled, and no run started from a Jahn–Teller distortion that alternates from ion to ion. So r²SCAN+U+rVV10 could have missed a gap that needs such a distortion, or an order of the orbitals or charges.", "The crystal comes out as a metal with its U, which suits insulators: a U favours moments, and an order of charges or orbitals that would open a gap can be missed."]}, "run_times": {"this_property": ["r²SCAN single point with force-theorem magnetic anisotropy (7 atoms, 243 k-points, spin-polarised): 51 s on 4 vCPUs (AMD EPYC).", "r²SCAN single point with force-theorem magnetic anisotropy (7 atoms, 243 k-points, 1,944-point k-mesh for the non-self-consistent bands, spin-polarised): 48 s on 16 vCPUs (AMD EPYC).", "pymatgen, Ewald sums of magnetic dipoles: 1 s on 4 vCPUs (Intel Xeon).", "Together these used 16 vCPU-minutes."]}}